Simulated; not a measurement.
{"formula": "CsGdZnTe3", "space_group": "Cmcm", "property": "the gap and the moments in a hybrid functional", "method": {"name": "a hybrid functional, starting from the crystal as relaxed in r²SCAN+rVV10", "program": "dft", "settings": {"hybrid": "B3LYP"}, "run_in": "B3LYP", "as_run": ["The DFT code calculated the crystal as relaxed in r²SCAN+rVV10, with no atom moved and in its magnetic order, in B3LYP, which has 20% exact exchange at every range, with parameters fitted to molecules."], "in_general": "Bands and any moments are made self-consistent in the hybrid from the ground state's magnetic order, with atoms held and without spin–orbit coupling. The less a crystal screens, the more exact exchange it needs. In our tests against 125 nonmagnetic solids' measured gaps, HSE06 was mostly nearer where PBE0 gave under 5 eV, which averaged 0.5 too wide. PBE0 was nearer above. Beyond 6.5 eV both fell short. The DFT code gives the levels and the moments, and our own scripts find the band edges among them.", "caveats": ["Spin–orbit coupling, which is left out, may narrow this gap. In our tests on 257 tellurides, pooled over methods from PBE and r²SCAN to hybrids and G₀W₀, it took 0.2 eV off the gap in the median, and up to 0.6."]}, "notes": ["The DFT code calculated the crystal as relaxed in r²SCAN+rVV10, with no atom moved and in its magnetic order, in B3LYP, which has 20% exact exchange at every range, with parameters fitted to molecules."], "structure": {"cell": {"a": 4.413, "b": 16.711, "c": 11.714}, "sites": [["Cs", "4c", 0, 0.2563, 0.25], ["Gd", "4a", 0, 0, 0], ["Zn", "4c", 0, 0.5403, 0.25], ["Te", "4c", 0, 0.9419, 0.25], ["Te", "8f", 0, 0.376, 0.5592]], "relaxed_in": "r²SCAN+rVV10", "starting_structure": "a measured one from the Crystallography Open Database"}, "values": {"band_gap_by_B3LYP_in_eV": 2.57}, "notes_on_the_results": {"notes": ["Band gap (B3LYP): 2.57 eV, direct. That is in the zone of the magnetic cell, which is twice as large as the crystal's primitive cell and folds its bands. Spin–orbit coupling, which is left out, may narrow this gap. In our tests on 257 tellurides, pooled over methods from PBE and r²SCAN to hybrids and G₀W₀, it took 0.2 eV off the gap in the median, and up to 0.6. r²SCAN+rVV10's own gap is 1.79 eV, and direct.", "Moments in B3LYP: Gd 7.02 (7.02 before) μB, with a net moment of 0.00 μB per formula unit."]}, "run_times": {"this_calculation": ["B3LYP single point with band energies (24 atoms, 8 k-points, bands at 4 k-points, spin-polarised): 71 s on 32 vCPUs (AMD EPYC)."]}}